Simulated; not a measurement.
{"formula": "CsCuCdCl6", "space_group": "P312", "property": "refractive index and optical absorption", "method": {"name": "r²SCAN+rVV10 by independent particles, moved to HSE06's gap, without excitons, local fields, phonons or spin–orbit coupling", "program": "dft", "known_error": "We have no test on magnets, and in our tests on 54 other crystals with direct gaps over 1.2 eV, it missed the refractive index measured below the gap by 3% on average."}, "notes": ["In a magnet one shift for all transitions is crude, and those within an ion's own shell, which colour many such crystals, are missing.", "The onsets share the error of HSE06's gap. In our tests on 44 magnetic insulators of 3d metals, HSE06 missed the measured gap, mostly an edge of absorption, by 0.7 eV on average, and was usually too wide.", "The remaining notes are on the crystal's structure and ground state.", "Without a U, the gap in r²SCAN+rVV10 of a compound with moments on an open d shell can be several times too narrow.", "r²SCAN+rVV10 can choose the wrong magnetic order, or give one to a crystal that really has none."], "caution": "The crystal's structure or ground state is in some doubt; see the notes after the results.", "values": {"refractive_index_at_long_wavelengths": 1.92, "electronic_permittivity": 3.69, "refractive_index_at_589_nm": 2.4, "refractive_index_at_589_nm_by_polarisation": {"across c": 2.42, "along c": 2.35}, "birefringence_at_long_wavelengths": 0.061, "birefringence_at_589_nm": 0.071, "abbe_number": null, "onset_of_direct_absorption_at_1_per_μm_eV": 1.85, "onset_above_band_gap_eV": 0.07, "onset_of_direct_absorption_at_10_per_μm_eV": 1.97, "direct_absorption_at_589_nm_per_μm": 3.4, "efficiency_of_an_ideal_solar_cell_0.5_μm_thick_by_direct_absorption_percent": 24.3}, "structure": {"cell": {"a": 6.446, "c": 7.704}, "sites": [["Cs", "1a", 0, 0, 0], ["Cu", "1d", "1/3", "2/3", 0.5], ["Cd", "1f", "2/3", "1/3", 0.5], ["Cl", "6l", 0.031, 0.3808, 0.3198]], "relaxed_in": "r²SCAN+rVV10", "starting_structure": "a calculated one from the Alexandria database"}, "ground_state": {"method": "r²SCAN+rVV10", "program": "dft", "energy_above_hull_meV_per_atom": 81, "magnetic_order": "antiferromagnetic", "kind_of_order_is_decided_in_this_method": false}, "notes_on_the_results": {"notes": ["Every transition is moved up by 0.90 eV, which makes the least direct gap 1.85 eV, as in HSE06. The band gap in HSE06 is 1.78 eV, and without phonons nothing is absorbed between the two.", "The transition across r²SCAN+rVV10's least direct gap is weak: its Kane energy 2|p|²/m is 0.02 eV, as a mean over polarisations (0.03 across c and 0.00 along c). That is summed over the 2 transitions within about 0.03 eV of the lowest. The first transition at that point whose mean Kane energy is 1 eV or more lies 2.32 eV higher.", "The polarisations' onsets lie close together: their spread, from where one reaches 1 per μm to where all do, is 0.07 eV.", "Up to 9 eV, the mean ε₂, smoothed by 0.1 eV, has 5 peaks, of which the lowest in energy and the most prominent are 3.1 at 2.3 eV, 2.3 at 2.9 eV, 3.3 at 4.0 eV and 2.5 at 8.1 eV.", "Light of 589 nm lies above the direct gap, so the index there is the real part of a complex one, which we haven't tested and which can change fast with the wavelength. The mean index doesn't rise from 656 nm to 486, where it is 2.40 and 1.96, so it has no Abbe number.", "Sunlight (AM1.5G) offers 20.1 mA/cm² above the band gap of 1.78 eV, of which a film 500 nm thick on a mirror, with no reflection at its front, absorbs 17.8 by direct transitions. With only the radiative loss of a perfect absorber with that gap, a film's efficiency would be 24.3%.", "The remaining notes are on the crystal's structure and ground state.", "The magnetic order is undecided, since the lowest states are too close to rank with confidence.", "The gap depends on the order: in r²SCAN+rVV10 and on the same k-points, another state, with a net moment of 2.0 μB per formula unit, has a gap that is 0.05 eV narrower."]}, "run_times": {"this_property": ["HSE06 single point with band energies (18 atoms, 12 k-points, bands at 6 k-points, spin-polarised): 6.8 min on 16 vCPUs (Intel Xeon).", "r²SCAN+rVV10 single point with independent-particle optics (18 atoms, 96 k-points, 187 bands, k·p interpolation between the k-points, spin-polarised): 1.7 min on 16 vCPUs (Intel Xeon).", "r²SCAN+rVV10 single point with independent-particle optics (18 atoms, 96 k-points, 1 k-point for the optics, 29 empty bands, spin-polarised): 58 s on 16 vCPUs (AMD EPYC).", "Together these used 2.5 vCPU-hours."]}}